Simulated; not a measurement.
{"formula": "FeAuSn2", "space_group": "P-3m1", "property": "orbital make-up of the electronic states", "method": {"name": "r²SCAN, with Löwdin's projections of the states", "program": "our DFT code", "known_error": "In our tests on 61 crystals, our DFT code and VASP agreed within 0.05 eV on a centre and 1 point on a share nine times in ten, but another choice of orbitals often changes a share by 10 to 60% of itself, and typically moves a centre by 0.1 eV, or by 0.3 for an early metal's d and 0.7 for a metal's p."}, "notes": ["Our DFT code projects the states on free atoms' orbitals, made orthogonal by Löwdin's method, and our own script averages over energy, so counts and shares are approximate.", "A shell's centre is the mean energy of the middle 80% of its filled states, over all its element's atoms, and its marks are the means around their 10% and 90% points. Its count includes its share of the bonds, so a formally empty shell has one too.", "Energies are from the Fermi level, and states are counted down to −12 eV, or −17 for Sn 5s and Sn 5p. A shell may have gaps between its marks, so its centre is a mean and needn't be a level. Weight in a distant band can pull a mark far out, and the centre too.", "Densities of states are of both spins, and are converged to about 5%, except beside narrow peaks and in dips. Those at the Fermi level are averaged over about 0.1 eV, so beside a steep edge they take in its tail.", "The rest of the states lies in shells that aren't named, such as most elements' outer s, or in no orbital, as between the atoms. Most metals' empty p shells aren't projected on, so their neighbours' counts and shares take in part of that weight.", "These states are calculated without spin–orbit coupling, which would split Au 5d and Sn 5p.", "The remaining notes are on the crystal's structure and ground state.", "r²SCAN puts the magnetic metals Cr, Fe and Co too low in energy beside many of their compounds, so one that has been made can seem unstable, most of all where that element is among its competing phases. r²SCAN puts grey tin, the reference for Sn, about 0.1 eV per atom too far below white tin, the metal (against the real difference in Mehl et al., arXiv:2010.07168). So a metal's formation energy can be about 0.1 eV too high for each Sn atom, as our fit to measured intermetallics also finds, with a wide scatter. That changes its energy above the hull only where elemental Sn is a competing phase.", "A non-collinear magnetic order, of which none was calculated, may be lower.", "r²SCAN can give a metal moments that are too large, or that the real one lacks, and can choose the wrong order."], "caution": "The crystal's structure or ground state is in some doubt; see the notes after the results.", "values": {"filled_shells": {"Fe 3d": {"electrons_per_atom": 6.7, "centre_eV": -2.74, "lower_mark_eV": -4.6, "upper_mark_eV": -0.8}, "Au 5d": {"electrons_per_atom": 9.6, "centre_eV": -5.37, "lower_mark_eV": -6.5, "upper_mark_eV": -3.9}, "Sn 5s": {"electrons_per_atom": 1.6, "centre_eV": -7.47, "lower_mark_eV": -9.9, "upper_mark_eV": -2.6}, "Sn 5p": {"electrons_per_atom": 2.8, "centre_eV": -3.31, "lower_mark_eV": -7.2, "upper_mark_eV": -0.7}}, "states_at_the_fermi_level_per_eV_per_atom": 0.41, "mean_states_per_eV_per_atom_in_ranges_from_the_fermi_level": {"−1.5 to 0 eV": 0.57, "−0.3 to 0 eV": 0.42, "0 to 0.3 eV": 0.41, "0 to 1.5 eV": 0.61}, "shares_at_the_fermi_level_percent": {"Fe 3d": 41, "Sn 5p": 39, "Sn 5s": 6, "Au 5d": 6, "the rest": 9}, "states_at_the_fermi_level_per_eV_per_atom_of_its_element": {"Fe 3d": 0.66, "Au 5d": 0.095, "Sn 5s": 0.049, "Sn 5p": 0.32}}, "structure": {"cell": {"a": 4.253, "c": 5.281}, "sites": [["Fe", "1a", 0, 0, 0], ["Au", "1b", 0, 0, 0.5], ["Sn", "2d", "1/3", "2/3", 0.2222]], "relaxed_in": "r²SCAN", "starting_structure": "a guess, made by putting other elements into another crystal's structure, and relaxing or resizing it with learned potentials"}, "ground_state": {"method": "r²SCAN", "program": "our DFT code", "energy_above_hull_meV_per_atom": 94, "magnetic_order": "antiferromagnetic"}, "notes_on_the_results": {"notes": ["Within 1.5 eV of the Fermi level the density of states, per eV and atom and averaged over about 0.1 eV, is highest (0.76) at +1.35 eV. Within 1.5 eV of the Fermi level it is lowest (0.39) at +0.10 eV.", "The remaining notes are on the crystal's structure and ground state.", "In its magnetic order, a distortion strains the crystal by up to 0.9% and shifts atoms by up to 0.02 Å, which is averaged out in the structure that is given."]}, "run_times": {"this_property": ["Our DFT code, r²SCAN single point with density of states (8 atoms, 315 k-points, 1,872-point k-mesh for the density of states, spin-polarised): 25 s on 16 vCPUs (AMD EPYC)."]}}